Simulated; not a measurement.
{"formula": "GdPtCrO6", "space_group": "P-31c", "property": "relaxed structure and formation energy", "method": {"name": "r²SCAN", "program": "our DFT code", "known_error": "On oxides and halides in our tests, it missed measured formation enthalpies by 0.07 eV per atom and volumes by 1% on average. Its competing phases and elements may have used any of our builds. Put on one zero, their energies agreed within 0.13 meV per atom in nine of ten, but about one magnetic run in fifty ended in another state."}, "notes": ["A learned potential took the relaxation's first steps, and DFT finished it. No distortion of lower symmetry was looked for, except any that an order of spins or orbitals brings, so the crystal may be unstable against one.", "The values with spin–orbit coupling rest on a further run, with no atom moved and the spins started along c. All the others leave it out. In our tests on six compounds, our DFT code and VASP differed by 0.01 eV per atom on average in the coupling's effect on the formation energy.", "The hull is built from a list of measured and predicted phases of these elements, in the same method. Most of those were relaxed by a learned potential and then loosely by DFT, which in a few left the potential's cell as it was.", "In our tests the cohesive energies of 22 transition metals missed by 0.4 eV per atom on average, and a compound carries its elements' errors in proportion.", "The states at the Fermi level are averaged over about 0.1 eV.", "Our list of phases has no other structure of this formula, so none was compared.", "Without a U, r²SCAN can turn an insulating oxide or halide with moments into a metal.", "r²SCAN can give a metal moments that are too large, or that the real one lacks, and can choose the wrong order."], "caution": "Some of these results are doubtful; see the notes after them.", "values": {"formation_energy_eV_per_atom": -1.96, "energy_above_hull_meV_per_atom": 135, "cohesive_energy_eV_per_atom": 5.32, "band_gap_eV": 0.0, "states_at_fermi_level_per_eV_per_atom": 0.34, "unenhanced_sommerfeld_coefficient_mJ_per_K2_per_mol_of_atoms": 0.79, "density_g_per_cm3": 7.59, "volume_Å3_per_atom": 12.16, "magnetic_order": "ferromagnetic", "kind_of_order_is_decided_in_this_method": true, "net_moment_μB_per_formula_unit": 8.0, "formation_energy_with_spin_orbit_eV_per_atom": -1.973, "band_gap_with_spin_orbit_eV": 0.0, "states_at_fermi_level_with_spin_orbit_per_eV_per_atom": 0.4, "dimensions_of_bonding": 3, "is_polar": false, "nearest_neighbours_Å": {"Cr–O": 1.88, "Pt–O": 1.98, "Gd–O": 2.33}, "neighbours": {"Gd": "6 O at 2.33 Å [GdO₆ octahedron]", "Pt": "6 O at 1.98 Å [PtO₆ octahedron, angles 78 to 94°]", "Cr": "6 O at 1.88 Å [CrO₆ octahedron, angles 83 to 94°]", "O": "1 Cr at 1.88 Å, 1 Pt at 1.98 Å (Cr–O–Pt 99°) and 1 Gd at 2.33 Å"}, "shortest_distances_of_other_pairs_Å": {"Pt–Cr": 2.94, "Gd–Pt": 3.82, "Gd–Cr": 3.82}, "lowest_mixture_of_other_formulas": [{"formula": "Gd2Pt2O7", "space_group": "Fd-3m", "share_of_atoms": 0.407, "formation_energy_eV_per_atom": -2.176, "structure_is_by_analogy": true}, {"formula": "Gd2Cr3O12", "space_group": "P-42_1m", "share_of_atoms": 0.315, "formation_energy_eV_per_atom": -2.459, "structure_is_by_analogy": true}, {"formula": "PtCrO4", "space_group": "I4_1md", "share_of_atoms": 0.222, "formation_energy_eV_per_atom": -1.409, "structure_is_from": "OQMD"}, {"formula": "CrO2", "space_group": "P4_2/mnm", "share_of_atoms": 0.056, "formation_energy_eV_per_atom": -2.185, "structure_is_from": "the Materials Project"}], "energy_above_that_mixture_meV_per_atom": 135}, "structure": {"cell": {"a": 5.096, "c": 9.731}, "sites": [["Gd", "2b", 0, 0, 0], ["Pt", "2c", "1/3", "2/3", 0.25], ["Cr", "2d", "2/3", "1/3", 0.25], ["O", "12i", 0.0151, 0.3757, 0.6417]], "relaxed_in": "r²SCAN", "before_relaxation": {"source": "a calculated one from the Open Quantum Materials Database", "space_group": "P-31c", "cell": {"a": 5.134, "c": 9.679}, "sites": [["Gd", "2b", 0, 0, 0], ["Pt", "2c", "1/3", "2/3", 0.25], ["Cr", "2d", "2/3", "1/3", 0.25], ["O", "12i", 0.0048, 0.3658, 0.6382]]}}, "notes_on_the_results": {"notes": ["Through its 6 O, Gd shares corners with 6 Pt and 6 Cr. Through its 6 O, Pt shares edges with 3 Cr, and corners with 6 Gd. Through its 6 O, Cr shares edges with 3 Pt, and corners with 6 Gd.", "The formation energy is relative to ferromagnetic hcp Gd, fcc Pt, antiferromagnetic bcc Cr and O₂ molecules.", "The Cr ions lie on a symmetry axis and, by a rough count from the net moment, may have their d level partly filled, and no run started from a Jahn–Teller distortion that alternates from ion to ion. So r²SCAN could have missed a gap that needs such a distortion, or an order of the orbitals or charges."]}, "run_times": {"relaxation_and_ground_state": ["The learned potential PET-OMat, first guess at the structure, which DFT may not use (18 atoms): 9 s on 4 vCPUs (AMD EPYC).", "Our DFT code, r²SCAN single point, 14 runs (18 atoms, spin-polarised): from 10 s (108 k-points, light settings) to 31 s (96 k-points, light settings) on 4 vCPUs, summing to 4.3 min.", "Our DFT code, r²SCAN single point, 12 runs (spin-polarised): from 7 s (18 atoms, 108 k-points, light settings) to 4.8 min (72 atoms, 180 k-points) on 16 vCPUs, summing to 13 min.", "Our DFT code, r²SCAN relaxation, 5 runs (spin-polarised): from 13 s (18 atoms, 108 k-points, 5 steps) to 3.2 min (72 atoms, 24 k-points, 10 steps) on 16 vCPUs, summing to 5.2 min.", "Our DFT code, r²SCAN single point with band energies, 3 runs (18 atoms, 720 k-points, spin-polarised): from 30 s (bands at 36 k-points) to 41 s (bands at 144 k-points) on 16 vCPUs (Intel Xeon), summing to 1.7 min.", "Our DFT code, r²SCAN single point with density of states (18 atoms, 108 k-points, 864-point k-mesh for the density of states, spin-polarised): 28 s on 16 vCPUs (Intel Xeon).", "Our DFT code, r²SCAN+SOC single point with density of states (18 atoms, 108 k-points, 864-point k-mesh for the density of states): 64 s on 16 vCPUs (Intel Xeon).", "Together these used 5.9 vCPU-hours."]}}